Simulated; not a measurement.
{"formula": "Ba2Hg", "space_group": "I4/mmm", "property": "electric field gradients and quadrupole couplings", "method": {"name": "r²SCAN+rVV10", "program": "dft", "known_error": "In our tests on 74 crystals, 83 quadrupole couplings of various elements lay typically 10% from the measured ones, and within 25% four times in five, though small ones can be far off."}, "notes": ["The gradients are for atoms at rest. Vzz is the tensor's principal value of largest size. A coupling is the size of eQVzz/h, for the isotope's tabulated quadrupole moment Q (Stone, IAEA, INDC(NDS)-0833, 2021). The gradients are calculated with harder PAW data than usual, which can change the gradients at elements other than Hg by about a tenth.", "Spin–orbit coupling is left out, which can move the gradients at and beside Hg. In our tests it moved some heavy elements' by next to nothing, and Bi's in Bi₂Se₃ by over half."], "caution": "Some of these results are doubtful; see the notes after them.", "structure": {"cell": {"a": 4.181, "c": 15.185}, "sites": [["Ba", "4e", 0, 0, 0.3725], ["Hg", "2a", 0, 0, 0]], "relaxed_in": "r²SCAN+rVV10", "starting_structure": "a measured one from the Crystallography Open Database"}, "values": {"sites": {"Ba": {"Vzz_1e21_V_per_m2": 0.78, "asymmetry": 0.0, "isotope": "137Ba", "quadrupole_coupling_size_MHz": 4.45, "highest_NQR_line_MHz": 2.22}}}, "ground_state": {"method": "r²SCAN+rVV10", "program": "dft", "energy_above_hull_meV_per_atom": 0, "magnetic_order": "none"}, "notes_on_the_results": {"notes": ["At Hg, a coarser mesh of k-points changes the gradient by 10%.", "At Ba, a coarser mesh of k-points may change the gradient by up to a quarter, or by 0.04 × 10²¹ V/m² where it is small.", "The remaining notes are on the crystal's structure and ground state.", "An estimate puts this formula's other structure higher. It rests on a stored DFT result in the DFT code's r²SCAN, shifted by a fit to the scale of the DFT code's r²SCAN+rVV10. Only the shift depends on a structure that a learned potential relaxed."]}, "run_times": {"this_property": ["r²SCAN+rVV10 single point with electric field gradients (3 atoms, 8,000 k-points, 800 eV cutoff): 30 s on 16 vCPUs (AMD EPYC).", "r²SCAN+rVV10 single point with electric field gradients (3 atoms, 3,087 k-points, 800 eV cutoff): 39 s on 4 vCPUs (AMD EPYC).", "Together these used 11 vCPU-minutes."]}}